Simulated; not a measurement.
{"formula": "ThNi2Ge2", "space_group": "I4/mmm", "property": "relaxed structure and formation energy", "method": {"name": "r²SCAN", "program": "our DFT code", "known_error": "On alloys and other crystals with few anions or none in our tests, it missed measured formation enthalpies by 0.05 eV per atom and volumes by 1.5% on average."}, "notes": ["A learned potential took the relaxation's first steps, and DFT finished it. No distortion of lower symmetry was looked for, except any that an order of spins or orbitals brings, so the crystal may be unstable against one.", "The values with spin–orbit coupling rest on a further run, with no atom moved. All the others leave it out. In our tests on ThN and ThTe, the coupling raised the formation energy by 0.01 eV per atom in our DFT code, but by 0.06 and 0.03 in VASP.", "The hull is built from a list of measured and predicted phases of these elements, in the same method. Most of those were relaxed by a learned potential and then loosely by DFT, which in a few left the potential's cell as it was.", "In our tests the cohesive energies of 22 transition metals missed by 0.4 eV per atom on average, and a compound carries its elements' errors in proportion.", "In our tests the cohesive energies of Th to Cm missed by up to 1 eV per atom.", "The states at the Fermi level are averaged over about 0.1 eV.", "The formation energy is relative to fcc Th, ferromagnetic fcc Ni and diamond Ge.", "A real form can lie above another if it is made at high pressure or temperature. DFT can also misrank two forms, as r²SCAN puts rutile above anatase, and hcp Co above bcc.", "Thorium has no stable isotope, so this crystal is radioactive."], "structure": {"cell": {"a": 4.167, "c": 9.649}, "sites": [["Th", "2a", 0, 0, 0], ["Ni", "4d", 0, 0.5, 0.25], ["Ge", "4e", 0, 0, 0.3667]], "relaxed_in": "r²SCAN", "before_relaxation": {"source": "a calculated one from the Materials Project", "space_group": "I4/mmm", "cell": {"a": 4.163, "c": 9.66}, "sites": [["Th", "2a", 0, 0, 0], ["Ni", "4d", 0, 0.5, 0.25], ["Ge", "4e", 0, 0, 0.367]]}}, "values": {"formation_energy_eV_per_atom": -0.717, "energy_above_hull_meV_per_atom": 21, "cohesive_energy_eV_per_atom": 5.32, "band_gap_eV": 0.0, "states_at_fermi_level_per_eV_per_atom": 0.5, "unenhanced_sommerfeld_coefficient_mJ_per_K2_per_mol_of_atoms": 1.17, "density_g_per_cm3": 9.81, "volume_Å3_per_atom": 16.75, "magnetic_order": "none", "formation_energy_with_spin_orbit_eV_per_atom": -0.718, "band_gap_with_spin_orbit_eV": 0.0, "states_at_fermi_level_with_spin_orbit_per_eV_per_atom": 0.5, "dimensions_of_bonding": 3, "is_polar": false, "nearest_neighbours_Å": {"Ni–Ge": 2.37, "Th–Ni": 3.19}, "neighbours": {"Th": "8 Ni at 3.19 Å and 8 Ge at 3.22 Å [2 more Ge at 3.54 Å]", "Ni": "4 Ge at 2.37 Å, 4 Ni at 2.95 Å and 4 Th at 3.19 Å", "Ge": "4 Ni at 2.37 Å, 1 Ge at 2.57 Å and 4 Th at 3.22 Å [1 more Th at 3.54 Å]"}, "lowest_mixture_of_other_formulas": [{"formula": "ThNi5Ge3", "space_group": "Pnma", "share_of_atoms": 0.4, "formation_energy_eV_per_atom": -0.498, "structure_is_by_analogy": true}, {"formula": "ThNiGe2", "space_group": "Cmcm", "share_of_atoms": 0.356, "formation_energy_eV_per_atom": -0.755, "structure_is_from": "the Materials Project"}, {"formula": "Th3Ni4Ge4", "space_group": "Immm", "share_of_atoms": 0.244, "formation_energy_eV_per_atom": -0.785, "structure_is_from": "OQMD"}], "energy_above_that_mixture_meV_per_atom": -57}, "notes_on_the_results": {"notes": ["The crystal lies 21 meV per atom above another structure of this formula, one built by analogy with a form of ThPt₂Ge₂, in space group P4/nmm. That structure has a formation energy of −0.737 eV per atom and 16.6 Å³ per atom, and is listed with 10 atoms in its primitive cell. On its own mesh of k-points, that structure's gap is zero in r²SCAN.", "The relaxed crystal is itself among the listed phases, one from the Materials Project, and the Materials Project or the COD lists a sample in its space group.", "No lower state came from starting with parallel or opposed spins."]}, "run_times": {"relaxation_and_ground_state": ["Our DFT code, r²SCAN single point, 13 runs: from 3 s (5 atoms, 400 k-points, light settings) to 29 s (10 atoms, 216 k-points, spin-polarised, light settings) on 4 vCPUs, summing to 3.0 min.", "Our DFT code, r²SCAN relaxation, 2 runs (5 atoms): 25 s (1,125 k-points, 4 steps) and 26 s (512 k-points, 5 steps) on 4 vCPUs.", "Our DFT code, r²SCAN single point with band energies (5 atoms, 512 k-points, bands at 284 k-points): 11 s on 4 vCPUs (AMD EPYC).", "Our DFT code, r²SCAN single point with density of states (5 atoms, 243 k-points, 1,944-point k-mesh for the density of states): 6 s on 4 vCPUs (AMD EPYC).", "Our DFT code, r²SCAN+SOC single point with density of states (5 atoms, 243 k-points, 1,944-point k-mesh for the density of states): 17 s on 16 vCPUs (AMD EPYC).", "Together these used 21 vCPU-minutes."]}}